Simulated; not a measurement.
{"formula": "Hf2Ni2GaSb", "space_group": "I-42d", "property": "effective masses", "method": {"name": "r²SCAN without spin–orbit coupling or phonons, as the bare bands' conductivity masses, averaged over each edge's carriers at 300 K", "program": "The DFT code and BoltzTraP2 26.3.1", "known_error": "We have no test on the edges of a gap that may lie between d levels, whose masses depend strongly on the functional."}, "notes": ["A carrier's mass is the harmonic mean over directions.", "The distance to the next band is the least at one k-point, among the states within 0.1 eV of the edge.", "Spin–orbit coupling on its heavy atoms can change the masses markedly.", "Spin–orbit coupling splits a degenerate valence top, and can make the holes' density-of-states mass lighter.", "The remaining notes are on the crystal's structure and ground state.", "In an intermetallic compound, boride, carbide or silicide of a transition metal, the gap in r²SCAN can be too wide as well as too narrow."], "values": {"electron_mass_mₑ": 0.61, "electron_masses_by_direction_mₑ": {"in the ab plane": 0.51, "along c": 1.0}, "electron_density_of_states_mass_mₑ": 0.96, "effective_density_of_conduction_states_at_300_K_per_cm3": 2.4e+19, "conduction_bottom_at": "Γ", "distance_to_the_next_conduction_band_eV": 0.0, "hole_mass_mₑ": 0.85, "hole_masses_by_direction_mₑ": {"in the ab plane": 0.84, "along c": 0.87}, "hole_density_of_states_mass_mₑ": 3.5, "effective_density_of_valence_states_at_300_K_per_cm3": 1.6e+20, "valence_top_at": "Γ", "distance_to_the_next_valence_band_eV": 0.0}, "structure": {"cell": {"a": 5.967, "c": 11.905}, "sites": [["Hf", "8c", 0, 0, 0.2423], ["Ni", "8d", 0.2506, 0.25, 0.125], ["Ga", "4a", 0, 0, 0], ["Sb", "4b", 0, 0, 0.5]], "relaxed_in": "r²SCAN", "starting_structure": "a calculated one from the Open Quantum Materials Database"}, "ground_state": {"method": "r²SCAN", "program": "dft", "energy_above_hull_meV_per_atom": 0, "magnetic_order": "none"}, "notes_on_the_results": {"notes": ["Two bands meet at the valence top."]}, "run_times": {"this_property": ["r²SCAN single point with band energies (12 atoms, 147 k-points, bands at 30 k-points): 28 s on 4 vCPUs (AMD EPYC).", "r²SCAN single point with band energies, 5 runs (12 atoms, 147 k-points): from 32 s (bands at 173 k-points) to 47 s (bands at 320 k-points) on 16 vCPUs (AMD EPYC), summing to 3.2 min.", "BoltzTraP2, band interpolation and Boltzmann transport (12 atoms, 9 bands, 678 irreducible k-points): 22 s on 4 vCPUs (AMD EPYC).", "Together these used 55 vCPU-minutes."]}}